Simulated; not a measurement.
{"property": "capture of carriers at a defect's level", "host": "monoclinic HfO₂", "formula": "HfO2", "space_group": "P2_1/c", "defect": "a vacancy of O", "symbol": "v_O", "level": "(0/-1)", "lies_on": "site 1 of O's 2 kinds (4 Hf at a mean 2.20 Å in the crystal)", "series": ["Capture at the levels of v_O in monoclinic HfO₂", "Capture at the (0/-1) level of v_O in monoclinic HfO₂, alone and with a neighbouring defect", "Capture at the (0/-1) level of defects on a site of O in monoclinic HfO₂", "Capture at the (0/-1) level of a vacancy on an anion's site, in several hosts"], "method": "Every value is calculated by DFT, and not measured, in our plane-wave PAW DFT code. Each is under its method's name: the screened hybrid HSE06; DD-r²SCAN, which is r²SCAN with a share of 1/ε∞ = 0.22 of unscreened exact exchange; the middle-range hybrid HISS; or plain r²SCAN, whose gap is too narrow. The cell has 144 sites, on r²SCAN's lattice, with one mean-value k-point and smooth cutoffs centred on 510 eV (HSE06 and HISS) and 540 eV (DD-r²SCAN and r²SCAN). Each charge's start came from a search of many sites, shapes and spins in r²SCAN and HSE06, on an earlier build. HSE06 relaxed those starts. To find two states that a downhill path joins, one charge's structure is then given the other charge and relaxed. Each method relaxed both states at those spins, and followed each along the line through the minima, with closed shells kept unpolarised. Lower electronic states were searched for at both minima's structures, and not at the other points. The points take a looser SCF tolerance than the default, which moved a test's energy by under 0.2 meV. Where the carrier leaves its orbital on the defect, the difference of the two curves is extended as a straight line. Levels have Kumagai and Oba's correction (Phys. Rev. B 89, 195205), and count from that method's own band edges. The ions beyond the cell are added, as a second vibration that a point charge displaces, to the relaxation energies, Huang–Rhys factors, light, barriers and cross-sections. Cross-sections follow Alkauskas, Yan and Van de Walle (Phys. Rev. B 90, 075202), on each method's anharmonic curves. All take HSE06's electron–phonon coupling with the bands within 26 meV of the edge, uncorrected for the cell's charge, and a point charge's Sommerfeld factor at HSE06's harmonic mean mass. That analysis is by our own code. There is no spin–orbit coupling, dispersion term, vibrational entropy or narrowing of the gap by vibrations.", "lab_check": {"result": "This kind missed most of the marks that were set before it was compared with measurements. Only its levels passed. The figures are HSE06's, mostly for Si, Ge and GaN, and no gate oxide or silicon nitride was checked.", "levels": "Passed in HSE06 and DD-r²SCAN, and missed in the other two. 55 of 57 were found, and missed by 0.13 eV on average (10% of the gap), and by up to 0.67. DD-r²SCAN's missed by 0.13, HISS's by 0.18 and r²SCAN's by 0.28. Differences within a host missed by 0.14 eV, which is 90% of their mean size, though those over 0.2 eV had the right sign in 93% of pairs. The only three in oxides (Ga₂O₃ and ZnO) were all about 0.4 eV too shallow (34 to 71% of their depth). HSE06's gaps of GaN and AlN are 8% too narrow, and the other hybrids' 5 to 16% too wide. Oxides' gaps may be further off.", "relaxation_energies": "Missed. 20 were too large by 0.17 eV on average (53% of the measured mean), as an offset and not a factor, and the other hybrids' were larger still. In GaN about 0.07 eV of that comes from how the measured ones are defined. Changes within a host were good to 28%, and those over 0.1 eV had the right sign in 96% of pairs. Ten phonon energies were 37% too low, largely as they leave out the ions beyond the cell.", "light": "Missed. All 16 energies were too low, by 0.45 eV on average (17%; DD-r²SCAN's missed by 12% and HISS's by 11%) and by up to 1.3 in ZnO, though changes over 0.2 eV within a host all had the right sign. Ten widths in GaN were within 11% on average, but their order was unreliable.", "cross_sections": "Missed badly. 30 of 44 got a value. The 16 that release under three times their relaxation energy were off by a median factor of 10, and by up to 10⁵. The other 14 were off by a median factor of about 6,000, and by up to 10¹⁰ or more, nearly all too low, as were all 7 at attractive centres.", "barriers": "Missed. The cross-sections' own had a value for only 11, which missed by 0.02 eV on average, or as much as their size. Of the 16 classical barriers on the curves, 8 were under 0.1 eV, and the rest were 0.12 to 2.3 eV. So a high barrier or a small cross-section here doesn't show that the real capture is slow."}, "known_error": "A random sample, of 69 levels of 25 defects, was repeated in HSE06 in a cell about twice as large, at one k-point. In gaps over 2 eV the levels moved by 0.3% of the gap on average, the relaxation energies by 1.5% of their mean and the barriers by 5% of theirs. In narrower gaps those were 1.3%, 7% and 27%, the last mostly in a few cases. Cross-sections typically moved under twofold, but at worst by over 10⁵ (in Ge). By the later, fuller set of those repeats, about one in nine distances between the minima, and one in seven Huang–Rhys factors, moved by 10% or more. Searching 26 crossings in all coordinates changed their barriers by about 20% of their mean, and lowered 5 by over 0.1 eV. In a small cell, VASP's HSE06 repeated 172 sums of the two relaxation energies to 0.3% of their mean in the wider gaps, and to 0.5% in the narrower. In one more it ended in another electronic state, and was 55% higher. A barrier that rests on an extended curve is rough. Searching 61 defects again, with three times the random moves, found a lower state at 7 of their 183 stable charges (4%).", "definitions": "Q is the mass-weighted distance along the straight line from the higher charge's minimum (x = 0) to the lower's (x = 1). A charge's relaxation energy is its energy at the other's structure above its own minimum. Its phonon energy is from the cell's curvature along Q about that minimum, and its Huang–Rhys factor counts the phonons in its relaxation. A barrier on the curves is the least classical energy at which the two states meet, with the carrier at its band's edge. Tunnelling or a crossing off the line can make a real activation energy far lower, and a repulsive centre's field adds to it. Marcus's is (released − λ)²/4λ, for the mean relaxation energy λ, where the two are within twofold. A capture is inverted if it releases more than the final charge's relaxation energy. Light's energies are vertical ones, between the level and that band's edge. They're given where they lie in the gap and both charges keep the carrier on the defect, and don't show that it glows. A width is at half height, for a Gaussian. It takes one vibration along the line for all those in the cell, and so is narrower than they would give wherever soft and stiff ones both take part. A cross-section is for direct capture by many phonons alone, into one final structure, and is the coefficient over √(3kT/m), with the density-of-states mass. It leaves out capture through excited or hydrogen-like states, other vibrations, Auger capture and light, so a real one can be far larger. The carrier is taken to be in its band, though many oxides trap holes by themselves. A host's atom between the sites, with an empty site beside it, has sometimes just swung aside by about 1 Å, with its bonds whole. A small v is a vacancy.", "notes_with_values_in_HSE06_unless_they_name_another_method": ["In this host HSE06 traps a hole with no defect, about 0.11 eV from its band's edge. So a defect binds one only by as much as its level is deeper than that."], "band_gap_eV": {"HSE06": 5.72, "DD-r²SCAN": 6.58, "HISS": 6.58, "r²SCAN": 4.59}, "level_above_valence_band_eV": {"HSE06": 5.34, "DD-r²SCAN": 5.82, "HISS": 6.07, "r²SCAN": 4.47}, "distance_between_the_minima_u½Å": {"HSE06": 2.27, "DD-r²SCAN": 2.34, "HISS": 2.35, "r²SCAN": 2.16}, "longest_move_of_an_atom_Å": {"HSE06": 0.1, "DD-r²SCAN": 0.1, "HISS": 0.1, "r²SCAN": 0.09}, "part_of_each_relaxation_energy_from_ions_beyond_the_cell_eV": 0.28, "states": [{"charge": 0, "net_spin_μB": 0, "structure_in_HSE06": "A 4-fold site of O is empty.", "relaxation_energy_eV": {"HSE06": 0.8, "DD-r²SCAN": 0.84, "HISS": 0.86, "r²SCAN": 0.72}, "phonon_energy_meV": {"HSE06": 29, "DD-r²SCAN": 29, "HISS": 29, "r²SCAN": 28}, "Huang_Rhys_factor": {"HSE06": 21.0, "DD-r²SCAN": 23.0, "HISS": 23.0, "r²SCAN": 19.0}}, {"charge": -1, "net_spin_μB": 1, "structure_in_HSE06": "A 4-fold site of O is empty.", "relaxation_is_a_rough_one_from_an_extended_curve_in": "HSE06 and r²SCAN", "relaxation_energy_eV": {"HSE06": 0.71, "DD-r²SCAN": 0.75, "HISS": 0.77, "r²SCAN": 0.63}, "phonon_energy_meV": {"HSE06": 28, "DD-r²SCAN": 28, "HISS": 29, "r²SCAN": 26}, "Huang_Rhys_factor": {"HSE06": 19.0, "DD-r²SCAN": 20.0, "HISS": 20.0, "r²SCAN": 17.0}}], "electron_capture": {"reaction": "v_O(0) + e⁻ → v_O(-1)", "centre": "neutral", "energy_released_eV": {"HSE06": 0.38, "DD-r²SCAN": 0.76, "HISS": 0.51, "r²SCAN": 0.12}, "barrier_rests_on_an_extended_curve_in": "HSE06 and r²SCAN", "barrier_on_the_curves_eV": {"HSE06": 0.04, "DD-r²SCAN": 0.0, "HISS": 0.03}, "Marcus's_barrier_eV": {"HSE06": 0.05, "DD-r²SCAN": 0.0, "HISS": 0.03, "r²SCAN": 0.12}, "absorbed_light_that_frees_the_carrier_eV": {"HSE06": 1.18, "DD-r²SCAN": 1.6, "HISS": 1.37, "r²SCAN": 0.84}, "direct_multiphonon_cross_section_at_300_K_cm²": {"HSE06": 2.4e-15, "DD-r²SCAN": 1.2e-14, "HISS": 4.5e-15, "r²SCAN": 1.3e-16}, "its_range_among_the_hybrids_in_decades": 0.7, "in_HSE06": {"coupling_eV_per_u½Å": 0.026, "coupling_taken_at": "v_O(-1)", "Sommerfeld_factor_at_300_K": 1.0, "coefficient_at_300_K_cm³_per_s": 2.3e-08, "cross_section_cm²": {"150 K": 2.9e-15, "450 K": 2.2e-15}, "its_activation_energy_near_300_K_eV": -0.01}}, "hole_capture": {"reaction": "v_O(-1) + h⁺ → v_O(0)", "centre": "attractive", "energy_released_eV": {"HSE06": 5.34, "DD-r²SCAN": 5.82, "HISS": 6.07, "r²SCAN": 4.47}, "barrier_on_the_curves_eV": {"HSE06": "over 2.5", "DD-r²SCAN": "over 2.5", "HISS": "over 2.5", "r²SCAN": "over 2.5"}, "Marcus's_barrier_eV": {"HSE06": "over 2.5", "DD-r²SCAN": "over 2.5", "HISS": "over 2.5", "r²SCAN": "over 2.5"}, "emitted_light_eV": {"HSE06": 4.54, "DD-r²SCAN": 4.98, "HISS": 5.2, "r²SCAN": 3.74}, "its_width_at_0_K_eV": {"HSE06": 0.47, "DD-r²SCAN": 0.47, "HISS": 0.48, "r²SCAN": 0.46}, "absorbed_light_that_frees_the_carrier_eV": {"DD-r²SCAN": 6.57}, "doubts_on_the_cross_section": "In HSE06 the capture releases over three times its relaxation energy, where one vibration gives far too little, and other routes usually take over. An attractive centre often captures much faster through its hydrogen-like states.", "direct_multiphonon_cross_section_at_300_K_cm²": {"HSE06": "under 1e-24", "DD-r²SCAN": "under 1e-24", "HISS": "under 1e-24", "r²SCAN": "under 1e-24"}, "in_HSE06": {"coupling_eV_per_u½Å": 0.0061, "coupling_taken_at": "v_O(-1)", "Sommerfeld_factor_at_300_K": 15.0}}, "agreement_between_methods": {"the_level_lies": {"in the gap's upper half": "HSE06, DD-r²SCAN, HISS and r²SCAN"}, "the_lower_barrier_on_the_curves_is": {"the electron's": "HSE06, DD-r²SCAN, HISS and r²SCAN"}, "the_electron's_capture_is": {"not inverted": "HSE06, HISS and r²SCAN", "inverted": "DD-r²SCAN"}, "the_hole's_capture_is": {"inverted": "HSE06, DD-r²SCAN, HISS and r²SCAN"}, "range_of_λ_among_the_hybrids_as_percent_of_its_mean": 8}, "atoms_in_HSE06": {"orbital_that_takes_the_carrier": "By Löwdin's projections at x = 0.5 and one k-point, which can make like atoms differ, it has 26% on Hf2 (mostly d), 24% on Hf1 (mostly d), 13% on Hf3 (mostly d) and 8% on Hf4 (mostly d), and 5% on the half of the atoms that is furthest from the defect.", "bonds_and_near_distances_that_change_most_Å_from_0_to_-1": ["Hf1–Hf2 3.407 → 3.253", "Hf1–Hf3 3.537 → 3.406", "Hf2–Hf3 3.390 → 3.265", "O7–Hf2 2.155 → 2.225", "O9–Hf2 2.077 → 2.144", "O10–Hf1 2.141 → 2.203", "Hf6–O1 2.291 → 2.237", "Hf5–O1 2.174 → 2.121", "O8–Hf3 2.150 → 2.197"], "shortest_distances_between_a_vacancy's_neighbours_Å": ["Hf–Hf 3.39 → 3.27 (3.41 in the perfect crystal)", "Hf–Hf 3.41 → 3.25 (3.44 in the perfect crystal)", "Hf–Hf 3.46 → 3.39 (3.46 in the perfect crystal)", "Hf–Hf 3.45 → 3.42 (3.44 in the perfect crystal)", "Hf–Hf 3.54 → 3.41 (3.56 in the perfect crystal)", "Hf–Hf 4.02 → 3.94 (4.02 in the perfect crystal)"], "columns": "atom | place at x = 0, in Å from the defect's middle | move to x = 1, in Å | moments at x = 0 and 1, in μB | Bader charges likewise", "nearest_atoms": ["Hf1 | -0.63 1.47 -1.41 | 0.05 -0.05 0.05 | 0.00 0.22 | 2.51 2.36", "Hf2 | 1.56 -1.10 -0.98 | -0.05 0.07 0.05 | 0.00 0.27 | 2.08 1.90", "Hf3 | 1.15 1.04 1.62 | -0.01 0.01 -0.06 | 0.00 0.13 | 2.57 2.47", "Hf4 | -1.08 -1.56 1.20 | 0.01 0.02 -0.01 | 0.00 0.08 | 2.62 2.52", "O1 | 0.46 2.46 0.21 | -0.01 0.09 0.03 | 0.00 0.03 | -1.43 -1.44", "O2 | 2.30 -0.47 0.91 | -0.01 -0.04 0.04 | 0.00 0.01 | -1.38 -1.38", "O3 | -0.42 -0.07 2.56 | -0.01 0.01 0.00 | 0.00 0.00 | -1.43 -1.43", "O4 | 0.43 -0.08 -2.58 | -0.01 0.00 -0.02 | 0.00 0.02 | -1.43 -1.43", "O5 | 0.48 -2.65 0.22 | -0.01 -0.03 0.01 | 0.00 0.01 | -1.42 -1.42", "O6 | 2.75 0.39 -1.70 | 0.06 -0.04 -0.05 | 0.00 0.03 | -1.36 -1.36", "O7 | 0.91 -2.59 -2.39 | -0.01 0.01 0.00 | 0.00 0.01 | -1.41 -1.41", "Hf5 | -1.09 3.63 1.20 | -0.01 0.00 0.01 | 0.00 0.02 | 2.77 2.76", "O8 | 1.89 0.38 3.53 | 0.00 0.00 -0.01 | 0.00 0.00 | -1.36 -1.36", "O9 | 3.29 -2.21 -0.68 | 0.00 0.01 0.01 | 0.00 0.01 | -1.36 -1.36", "O10 | -1.38 2.12 -3.31 | 0.01 -0.01 0.01 | 0.00 0.00 | -1.36 -1.36", "Hf6 | 1.58 4.06 -0.98 | -0.01 -0.01 0.00 | 0.00 0.01 | 2.77 2.77"]}, "curves_in_HSE06": {"columns": "x | Q in u½Å | the cell's energy in eV above its own minimum, of v_O(0) | of v_O(-1). Brackets mark a point that the curve leaves out, as one charge's electrons are changing their state there or before it, and a dash one that wasn't obtained.", "points": ["-2.34 | -5.30 | 2.590 | –", "-1.70 | -3.86 | 1.394 | –", "-1.10 | -2.50 | 0.595 | –", "-0.53 | -1.19 | 0.137 | (0.629)", "0.00 | 0.00 | 0.000 | (0.401)", "0.25 | 0.57 | 0.031 | 0.242", "0.50 | 1.13 | 0.126 | 0.112", "0.75 | 1.70 | 0.286 | 0.029", "1.00 | 2.27 | 0.511 | 0.000", "1.55 | 3.53 | 1.251 | 0.150", "2.10 | 4.77 | 2.314 | 0.610", "2.65 | 6.01 | 3.728 | 1.408", "3.22 | 7.31 | 5.567 | 2.607"]}, "host_crystal": {"primitive_cell_Å": ["5.1136 0.0000 -0.0068", "0.0000 5.1816 0.0000", "-0.8647 0.0000 5.2237"], "supercell_matrix": [[-1, 2, -1], [1, 2, 1], [2, -1, -1]], "nearest_image_Å": 12.4, "means_over_directions_in_r²SCAN": {"optical_permittivity": 4.55, "static_permittivity": 17.6, "mean_longitudinal_optical_phonon_meV": 83}, "masses_of_one_band_and_valley_in_HSE06": {"electron": {"density_of_states": 1.6, "harmonic_mean": 1.3}, "hole": {"density_of_states": 3.1, "harmonic_mean": 2.7}}}, "run_times": ["HSE06 relaxation and search for lower electronic states in our DFT code, 3 runs (143 atoms): 29 to 40 s each on one H200.", "HSE06 in our DFT code: both charges' relaxations, the points of both curves, and the searches for lower electronic states (143 atoms): 211 s on one H200.", "HSE06 relaxation of the perfect supercell, and band edges in the primitive cell, in our DFT code (144 atoms): 19 s on one H200.", "HSE06 electron–phonon couplings with the band edges in our DFT code (143 atoms): 146 s on one H200.", "DD-r²SCAN in our DFT code: both charges' relaxations, the points of both curves, and the searches for lower electronic states (143 atoms): 299 s on one H200.", "DD-r²SCAN relaxation of the perfect supercell, and band edges in the primitive cell, in our DFT code (144 atoms): 17 s on one H200.", "HISS in our DFT code: both charges' relaxations, the points of both curves, and the searches for lower electronic states (143 atoms): 286 s on one H200.", "HISS relaxation of the perfect supercell, and band edges in the primitive cell, in our DFT code (144 atoms): 49 s on one H200.", "r²SCAN in our DFT code: both charges' relaxations, the points of both curves, and the searches for lower electronic states (143 atoms): 716 s on 32 vCPUs (AMD EPYC).", "r²SCAN relaxation of the perfect supercell, and band edges in the primitive cell, in our DFT code (144 atoms): 20 s on 32 vCPUs (AMD EPYC)."]}